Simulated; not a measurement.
{"formula": "HoPO4", "space_group": "I4_1/amd", "property": "relaxed structure and ground state", "method": {"name": "r²SCANh", "program": "our DFT code", "in_general": "The crystal is relaxed with density functional theory in our DFT code, a plane-wave PAW code, using r²SCANh, a hybrid of r²SCAN with a tenth of exact exchange, with spin. DFT starts from a learned potential's guess (PET-MAD or PET-OMat) where that lies near the starting structure, and from the starting structure too where the guess goes far. A few collinear magnetic orders are tried wherever a moment survives, and the relaxation keeps the starting symmetry unless such an order lowers it. All this is at 0 K, for perfectly ordered crystals, without zero-point energy, spin–orbit coupling, a Hubbard U or long-range dispersion forces. Here r²SCAN relaxes each crystal first and searches its magnetic orders. r²SCANh then relaxes it again on a coarser k-mesh, and its energy is corrected to the usual mesh by the change that r²SCAN shows between the two. That leaves an error of about 2 meV per atom in an insulator, and up to 20 in a metal. Where both functionals give a crystal no moments and a gap of over 0.15 eV, and r²SCAN shows that the coarser mesh displaces its structure, that is corrected in the same way.", "caveats": ["Holding 4f in the core can leave false steps in formation energy against La and Lu, which keep it in the valence. We haven't measured them in r²SCANh. A frozen 4f shell overstates the lanthanides' contraction. In our r²SCAN tests against measured cells, insulators' volumes were typically 2% too large with Pr or Nd and 1 to 2% too small with Dy to Tm, against 0.5% too large with Y, La or Lu.", "Our PAW files hold the 4f electrons of Ho in the core, as those of a trivalent ion, so its 4f moments and levels are left out unless a method treats that shell by name."]}, "notes": ["Ho is calculated as trivalent, with its 4f electrons held in the core, so their moment and levels are left out. Its PAW file is pslibrary's, regenerated by Quantum ESPRESSO 7.5's atomic code with an added f projector that was set by agreement with VASP.", "Holding 4f in the core can leave false steps in formation energy against La and Lu, which keep it in the valence. We haven't measured them in r²SCANh. A frozen 4f shell overstates the lanthanides' contraction. In our r²SCAN tests against measured cells, insulators' volumes were typically 2% too large with Pr or Nd and 1 to 2% too small with Dy to Tm, against 0.5% too large with Y, La or Lu."], "values": {"volume_Å3_per_atom": 11.69, "density_g_per_cm3": 6.15, "formation_energy_eV_per_atom": -3.362, "band_gap_eV": 7.84, "least_direct_gap_eV": 7.91, "magnetic_order_without_4f_moments": "none"}, "structure": {"origin_choice": 2, "cell": {"a": 6.847, "c": 5.983}, "sites": [["Ho", "4a", 0, 0.75, 0.125], ["P", "4b", 0, 0.25, 0.375], ["O", "16h", 0, 0.0748, 0.2148]], "relaxed_in": "r²SCANh", "starting_structure": "a measured one from the Crystallography Open Database", "before_relaxation": {"space_group": "I4_1/amd", "origin_choice": 2, "cell": {"a": 6.877, "c": 6.018}, "sites": [["Ho", "4a", 0, 0.75, 0.125], ["P", "4b", 0, 0.25, 0.375], ["O", "16h", 0, 0.0757, 0.2165]]}}, "measured": ["Measured at an unlisted temperature: a = 6.877 Å and c = 6.018 Å (Ni et al., American Mineralogist 80, 21, 1995; COD 9001657). The relaxed volume is 1.4% smaller. In the measured cell, the relaxed fractional coordinates put every atom within 0.02 Å of its measured place."], "notes_on_the_results": {"notes": ["Relaxed HoPO₄: space group I4_1/amd, 12 atoms in the primitive cell, 11.69 Å³ per atom, 6.15 g/cm³", "Neighbours: Ho has 8 O (4 at 2.29 and 4 at 2.36 Å) [distorted HoO₈ triangular dodecahedron]. P has 4 O at 1.54 Å. O has 1 P at 1.54 Å and 2 Ho at 2.29 and 2.36 Å. The shortest Ho–Ho distance is 3.74 Å.", "Formation energy: −3.362 eV per atom, from hcp Ho (space group P6_3/mmc, with weak ferromagnetic 5d moments in r²SCANh), black P (space group Cmce; measured enthalpies start from red P or else from white P, which lies higher) and O₂ molecules.", "Magnetism: no moments. Ho's 4f moment is left out, since its 4f electrons are held in the core.", "r²SCAN had relaxed the crystal to 11.76 Å³ per atom.", "Band gap (r²SCANh): 7.84 eV, indirect, from Γ to a point near k = (0.34, 0.34, 0). The least direct gap is 7.91 eV, at Γ. On this structure r²SCAN's gap is 6.90 eV, and its least direct gap is 6.98 eV. Here k is in the reciprocal axes of the conventional cell."]}, "run_times": {"this_calculation": ["Our DFT code, r²SCAN single point, 4 runs (12 atoms): from 11 s (3×3×3 k-mesh) to 20 s (4×4×4 k-mesh, spin-polarised) on 4 vCPUs (Intel Xeon), summing to 66 s.", "Our DFT code, r²SCAN relaxation (12 atoms, 4×4×4 k-mesh, 6 steps): 21 s on 4 vCPUs (Intel Xeon).", "Our DFT code, r²SCANh relaxation (12 atoms, 3×3×3 k-mesh, 4 steps): 52 s on 16 vCPUs (Intel Xeon).", "Our DFT code, r²SCAN single point with band energies, 2 runs (12 atoms, 4×4×4 k-mesh): 13 s (bands at 10 k-points) and 15 s (bands at 51 k-points) on 4 vCPUs (Intel Xeon).", "Our DFT code, r²SCANh single point with band energies (12 atoms, 32 k-points, bands at 1 k-point): 11 s on 16 vCPUs (AMD EPYC).", "Together these used 24 vCPU-minutes."]}}